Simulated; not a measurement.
{"formula": "YCu2Ge2", "space_group": "I4/mmm", "property": "core-level shift in X-ray photoemission", "of": {"line": "Cu 2p", "reference": "copper, in space group 225"}, "method": {"name": "r²SCAN without spin–orbit coupling, with a core electron lifted to the Fermi level on one atom in a supercell of 40 atoms, and the valence electrons relaxed (ΔSCF). Our own script subtracts the reference crystal's result", "program": "VASP 6.6.1", "known_error": "In our tests on 43 lines of metals it missed the measured shifts by 0.3 eV on average, and Pd's and Pt's in intermetallics were about 0.6 too high."}, "notes": ["A positive shift is a higher binding energy than the reference's. The initial-state part is from the level's depth in the ground state, and the screening part is positive where the hole is screened less well than in the reference. Satellites, vibrations and surfaces are left out.", "The level's depth is from the crystal's own cell, and the screening part from two runs of the supercell with the same settings, with the hole and without. There the hole's atom is a species of its own, and the others may have softer PAW files.", "The reference was calculated at its measured structure."], "structure": {"cell": {"a": 4.033, "c": 10.257}, "sites": [["Y", "2a", 0, 0, 0], ["Cu", "4d", 0, 0.5, 0.25], ["Ge", "4e", 0, 0, 0.3805]], "relaxed_in": "r²SCAN", "starting_structure": "a calculated one from the Materials Project"}, "values": {"binding_energy_from_the_fermi_level_eV": 933.45, "binding_energy_shift_eV": 0.75, "initial_state_part_eV": 0.73, "screening_part_eV": 0.02, "counted_from": "the Fermi level", "reference_counted_from": "the Fermi level"}, "ground_state": {"method": "r²SCAN", "program": "our DFT code", "energy_above_hull_meV_per_atom": 0, "magnetic_order": "none"}, "run_times": {"this_property": ["VASP, r²SCAN ground state with its core levels, 2 runs: 18 s (1 atom, 26×26×26 k-mesh) and 49 s (5 atoms, 1,125 k-points) on 16 vCPUs (AMD EPYC).", "VASP, r²SCAN ΔSCF core-level binding energy from a ground state and a core-hole run, 2 runs: 3.9 min (27 atoms, 4×4×4 k-mesh) and 6.6 min (40 atoms, 32 k-points) on 16 vCPUs.", "Together these used 3.1 vCPU-hours.", "Its runs, timed or not, include those on its reference."]}}